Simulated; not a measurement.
{"formula": "Nb9O21(PO4)", "space_group": "I-4", "property": "point defect", "of": {"defect": "O vacancy", "site": ["O", "8g", 0.1753, 0.7799, 0.0175]}, "method": {"name": "r²SCAN supercell at one k-point, searched from several starting structures in PBEsol, relaxed in VASP, given its energies by single points in our DFT code, corrected for its size, and set against HSE06's band edges", "program": "VASP 6.6.1 for the supercells' structures, with our DFT code for their energies, our DFT code for the band edges and the permittivity, and pydefect 0.10.1 for the correction", "known_error": "Seven anion vacancies' levels were 0.6 eV from measured ones on average; formation energies were 0.5 eV off for Schottky and Frenkel pairs, nearly all in halides, and a like calculation of neutral oxygen vacancies was 0.8 eV off. All those tests but the oxygen vacancies' had VASP's energies for the supercells, and not our DFT code's. The cells weren't relaxed again in our DFT code, which would usually change the energies only slightly."}, "notes": ["In such a compound of Nb, HSE06's gap may be too wide as well as too narrow, and the levels' depths err with it. The edges' error also passes into the formation energies of charged states, and of those with a shallow or localised carrier.", "The remaining notes are on the crystal's structure and ground state.", "The gap in r²SCAN is typically 20 to 30% too narrow, by our tests."], "caution": "Some of these results are doubtful; see the notes after them.", "values": {"host_band_gap_eV": 3.69, "stable_charges": [2, 1, 0], "further_charges_may_be_stable": true, "transition_levels": [{"charges": "+2/+1", "above_valence_band_eV": 3.68, "below_conduction_band_eV": 0.01, "kind": "shallow donor"}, {"charges": "+1/0", "above_valence_band_eV": 3.69, "below_conduction_band_eV": 0.0, "kind": "shallow donor"}], "formation_energy_with_fermi_level_at_valence_band_top_eV": {"+2": -5.63, "+1": -1.95, "0": 1.73}, "formation_energy_with_fermi_level_in_mid_gap_eV": -1.94, "growth_for_these_energies": {"favours_the_defect": "most", "chemical_potentials_from_elements_at_0_K_eV": {"O": -3.36}, "in_equilibrium_with": ["solid Nb₁₂O₂₉ from the Materials Project", "solid NbP from the Materials Project"]}, "opposite_growth": {"chemical_potentials_from_elements_at_0_K_eV": {"O": -1.1}, "in_equilibrium_with": ["O₂ gas at 1000 K and 1 bar"], "adds_to_formation_energy_eV": 2.26}}, "structure": {"cell": {"a": 15.671, "c": 3.823}, "sites": [["Nb", "2a", 0, 0, 0], ["Nb", "8g", 0.1093, 0.2181, -0.0068], ["Nb", "8g", 0.1131, 0.6709, -0.0036], ["P", "2c", 0, 0.5, 0.25], ["O", "2b", 0, 0, 0.5], ["O", "8g", 0.0106, 0.7198, -0.0097], ["O", "8g", 0.0508, 0.4352, 0.469], ["O", "8g", 0.053, 0.116, -0.0023], ["O", "8g", 0.1128, 0.252, 0.4912], ["O", "8g", 0.1554, 0.3553, -0.0095], ["O", "8g", 0.1753, 0.7799, 0.0175]], "relaxed_in": "r²SCAN", "starting_structure": "a measured one from the Crystallography Open Database"}, "ground_state": {"method": "r²SCAN", "program": "our DFT code", "energy_above_hull_meV_per_atom": 0, "magnetic_order": "none"}, "notes_on_the_results": {"notes": ["By its imaginary polar vibration the perfect crystal would distort at 0 K, and these numbers are for the undistorted form.", "Charges from +2 to 0 were calculated, in a supercell of 105 atoms whose images lie 11.5 Å apart. There, at one mean-value k-point, away from Γ, VASP relaxed eight defect structures with PBEsol, and then, with r²SCAN, the best at each charge that the defect held. A relaxation stops, often at its first step in the second functional, once it is predicted to gain under 4 meV more in the first or 8 meV in the second, and that gain is counted. One that runs out of steps may have up to 50 meV left. The size correction (after Kumagai and Oba) uses a static permittivity taken as 49 to over 200 by axis. In our DFT code's perturbation theory with r²SCAN a polar vibration is imaginary, at 150i cm⁻¹, so the crystal has no static permittivity of its own, and that vibration is taken as real and very soft. Of three sites it is on the one that is lowest at a charge of +2, by 0.13 and 0.25 eV in PBEsol. Its other charges were started only there, and on another site its levels may differ. Of the seven sites that O has, only three were calculated.", "Aligned by the mean electrostatic potential, HSE06's valence-band top lies 0.72 eV below r²SCAN's, and its conduction-band bottom 0.31 eV above r²SCAN's, whose gap is 2.65 eV with the supercell's settings. Unless it is said below, a deep level stays put while those edges move, so its depth changes by that edge's shift.", "The formation energies and levels are from single points in our DFT code with r²SCAN, at the same k-point, on the structures that VASP relaxed: the perfect cell's and the defect's at a charge of +2. The elements' energies are our DFT code's too, as the chemical potentials are. The structures, the spins, the orbitals that decide which states count and the band masses are VASP's. So are r²SCAN's own gap and band edges above.", "The level (+2/+1) is shallow: no deeper state of its electron was found by a search that began in PBEsol, and a hydrogen-like model with a calculated band mass of 1.1 free-electron masses binds it by under 0.01 eV. The level (+1/0) is shallow: no deeper state of its electron was found by a search that began in PBEsol, and a hydrogen-like model with a calculated band mass of 1.1 free-electron masses binds it by under 0.01 eV.", "At a charge of +2, its 2 nearest Nb (at first 1.86 to 1.97 Å away) move about 0.4 Å outwards.", "No run was made at a negative charge, since the search stops where PBEsol shows no level of the defect's own for more electrons, so such a state isn't ruled out.", "O₂ is taken as no richer than at 1000 K and 1 bar, and all else is at 0 K. With the Fermi level less than 2.82 eV above the valence-band top its energy is below zero, so it would form until it had pushed the Fermi level back.", "Another form of this crystal is 1 meV per atom lower, so this one may be unstable to a distortion that this supercell can't hold."]}, "run_times": {"this_property": ["Our DFT code, r²SCAN single point (35 atoms, 24 k-points): 21 s on 4 vCPUs (AMD EPYC).", "Our DFT code, HSE06 single point with band energies (35 atoms, 24 k-points, bands at 4 k-points): 5.2 min on 16 vCPUs (AMD EPYC).", "Our DFT code, r²SCAN single point with band energies (35 atoms, 40 k-points, bands at 4 k-points): 15 s on 16 vCPUs (AMD EPYC).", "Our DFT code, r²SCAN DFPT Γ-point phonons, permittivity and Born charges with their ground state (35 atoms, 40 k-points, further k-points of its own for the field's response): 3.6 min on 16 vCPUs (AMD EPYC).", "pydefect, finite-size charge corrections, 12 runs: 2 to 8 s each on 4 vCPUs (AMD EPYC), summing to 41 s.", "Our DFT code, r²SCAN single point, 2 runs (1 k-point): 46 s (104 atoms, charged cell) and 93 s (105 atoms) on 4 vCPUs (Intel Xeon).", "Its runs, timed or not, include those on the perfect crystal, and any on an element, but not those behind its hull of competing phases."]}}